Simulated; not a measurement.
{"material": "amorphous SiO₂/largely crystalline HfO₂ with an oxide layer of 75% Lu and 25% Gd", "family": "dipole layers between amorphous silica and largely crystalline hafnia", "design": {"dopant": "Lu", "codopant": "Gd", "share": 25}, "added_cations_1e14_per_cm2": {"Gd": 1.81, "Lu": 5.44}, "method": "Learned potentials made this structure. NEP89 quenched the two films, and PET-MAD relaxed them, and then, with every mass set to 25 u, melted the middle of the stack at 5000 K, held it at 3200 K for 4.5 ps, cooled it to 1400 K in 9 ps and then to 100 K, and relaxed it. r²SCAN in VASP at 420 eV (PAW, Γ point, dipole correction) then relaxed it for up to 12 steps, towards 0.12 eV/Å. Atoms tagged 0 stayed where the potentials put them, and those tagged 2 moved as one body. A threshold shift is the vacuum step of a blank, which is the same stack with a layer of HfO₂, less this stack's. The learned potential is poor for open 4f shells, so it melted Y in place of Gd, and only the DFT relaxation tells the two apart. There Gd is trivalent, with its 4f electrons held in the core, so their levels are left out of the gap. Our DFT code has no PAW file of Eu, Gd or Yb with 4f in the core, so VASP calculated these cells. The undoped ones are our DFT code's.", "check_against_measurements": "This method missed its check: for six elements, differences between mean shifts were 0.32 V off, where 0.25 was allowed and predicting no change gives 0.44. That supports a large change's direction, and not its size. The other quantities are unchecked. Measured with Gd alone, in other stacks: about −0.35 V from a cap of unknown dose, though +0.11 V without the gate's silicon overlayer (Caraveo-Frescas et al., Applied Physics Letters, 2012). No measured shift was compared for Lu.", "limits": "There is no silicon channel, gate metal or fixed charge, and the layer was put at the interface by hand. The potentials have no explicit long-range electrostatics. PET-MAD's energies favour large dipoles more than r²SCAN's do, so it probably exaggerates differences between layers. The slab's free faces can set its gap. The melt's height is fixed by an assumed volume for each oxide, which the added thickness mostly repeats.", "note": "This is one small glass. Its step scatters from glass to glass by 0.6 to 1.2 V, depending on the layer, so only the mean of many is a prediction. A state's shares are of its weight inside VASP's PAW spheres, and another division would give other shares.", "zero_of_the_shifts": "The blank only adds HfO₂ to HfO₂, which should shift nothing, yet its vacuum step lies 0.26 ± 0.05 V from that of the stack with no layer, for an unknown cause. So the zero of these shifts is unsure by about that much, and those from the blank were mostly more negative than the measured ones.", "threshold_shift_of_all_cells_V": {"mean": -0.373, "standard_error": 0.072, "cells": 128, "mean_from_the_stack_with_no_layer": -0.108}, "r2SCAN": {"vacuum_step_hafnia_less_silica_eV": -0.148, "slab_gap_eV": 4.22, "highest_filled_state_shares": {"O": 0.94, "Si": 0.0, "Hf": 0.06, "Lu": 0.0, "Gd": 0.0}, "lowest_empty_state_shares": {"O": 0.46, "Si": 0.32, "Hf": 0.03, "Lu": 0.1, "Gd": 0.1}, "threshold_shift_V": -1.371, "largest_force_left_eV_per_angstrom": 0.263, "dopants": {"Gd": {"effective_coordination_number": 6.33, "oxygen_bond_angstrom": 2.331, "share_of_its_oxygens_on_Si": 0.69, "share_of_its_oxygens_on_Hf": 0.38}, "Lu": {"effective_coordination_number": 5.28, "oxygen_bond_angstrom": 2.207, "share_of_its_oxygens_on_Si": 0.54, "share_of_its_oxygens_on_Hf": 0.5}}, "Si_O_Si_bridges": 39, "oxygens_on_one_Si": 18, "O_O_bonds": 0}, "structure_from_the_learned_potentials": {"cell_angstrom": [10.5, 10.5, 29.0], "elements": "O Si O Si O O O Si O O Si Si O O Si Si O Si O Si O O O O O O Si O O Si Si O Si O O O O O O O O O Si O Si Si Si Si O O O O O O O O Si Si O O O O Si Si O O Si O O O O Si O O Hf O Hf O O O O O O O Hf Hf O Hf O O O O O O O O O O O Hf O Hf O O O Hf Hf O Hf O Hf O O O O Hf O O O O O Hf Hf Hf O Hf O Hf O O O O O Hf Hf O Hf Hf Hf O Hf O Hf O O O Lu Gd Lu O Lu O O O Gd O O Lu Lu O O Lu O O", "tags": "10011010111001110001011000111001110010000001100101111000100010110011111012112111111111122212211122222221211122212221212122211111222121122221112211111111111111111111", "positions_angstrom": [[4.535, 3.55, 11.55], [8.084, 5.656, 6.608], [2.458, 1.23, 7.805], [0.116, 1.547, 16.067], [5.977, 8.13, 10.542], [4.621, 7.228, 5.514], [2.308, 2.912, 9.93], [8.967, 0.831, 7.193], [3.764, 8.856, 11.79], [7.312, 10.326, 10.662], [1.866, 1.847, 11.134], [7.81, 8.662, 6.81], [7.625, 8.585, 8.443], [6.445, 7.238, 14.434], [4.624, 7.588, 11.25], [6.657, 9.256, 9.601], [8.011, 5.58, 8.237], [2.859, 3.557, 5.776], [8.404, 7.239, 6.282], [7.35, 8.545, 14.217], [5.014, 1.647, 7.251], [1.349, 9.398, 12.836], [9.803, 9.254, 10.92], [6.356, 9.006, 6.178], [0.539, 3.223, 7.973], [4.599, 8.04, 7.977], [5.904, 2.867, 11.125], [9.41, 4.113, 10.031], [7.188, 3.811, 11.466], [5.016, 5.669, 5.928], [3.93, 6.607, 8.403], [6.029, 1.583, 12.225], [1.248, 7.4, 9.238], [1.706, 2.826, 12.42], [9.648, 1.973, 6.244], [4.716, 5.544, 7.506], [3.392, 0.25, 13.953], [10.43, 6.488, 8.961], [6.643, 5.344, 5.844], [5.637, 10.237, 8.767], [2.336, 6.854, 8.161], [2.965, 3.714, 7.387], [6.07, 1.26, 8.398], [9.287, 4.179, 12.898], [2.874, 9.986, 12.604], [10.417, 3.417, 6.454], [4.815, 8.59, 6.448], [7.119, 0.288, 12.214], [9.85, 0.458, 8.487], [8.711, 6.128, 10.984], [8.426, 0.96, 12.894], [3.023, 0.783, 11.542], [1.606, 7.02, 10.761], [3.967, 4.629, 5.181], [7.546, 1.38, 7.751], [0.984, 8.976, 9.053], [6.778, 0.111, 16.42], [3.644, 0.997, 6.663], [3.87, 9.921, 6.232], [9.304, 4.615, 6.224], [4.093, 6.508, 10.031], [1.226, 3.705, 5.472], [9.157, 5.626, 9.401], [8.675, 4.476, 11.468], [8.76, 9.914, 6.405], [3.258, 1.998, 5.416], [0.012, 10.13, 9.763], [4.656, 5.188, 16.421], [5.963, 2.296, 9.631], [0.67, 0.928, 10.567], [1.641, 2.104, 16.053], [2.073, 2.758, 8.339], [6.443, 7.732, 18.019], [3.241, 9.051, 21.998], [4.812, 5.952, 14.499], [1.499, 7.536, 20.157], [1.488, 7.937, 22.283], [7.859, 3.972, 16.292], [3.241, 2.192, 18.026], [3.293, 7.067, 15.157], [4.392, 2.326, 15.6], [5.915, 4.01, 14.326], [7.17, 0.238, 17.997], [3.447, 7.521, 18.15], [3.28, 1.097, 19.676], [3.607, 6.236, 19.782], [4.96, 7.837, 20.188], [10.239, 0.024, 23.386], [8.488, 4.122, 23.812], [4.987, 4.121, 23.819], [10.42, 4.383, 18.62], [8.49, 1.316, 23.761], [1.491, 9.376, 23.81], [1.381, 4.688, 16.175], [5.207, 10.075, 16.523], [5.248, 5.294, 19.674], [10.238, 9.052, 21.996], [8.488, 9.374, 23.812], [4.988, 6.564, 23.762], [3.24, 5.271, 23.388], [10.236, 1.274, 21.801], [3.241, 0.021, 23.388], [1.486, 6.566, 23.755], [8.551, 2.168, 19.925], [1.485, 1.317, 23.758], [10.408, 1.019, 19.691], [8.567, 3.603, 18.134], [8.131, 5.282, 19.054], [6.739, 0.022, 23.388], [3.241, 3.802, 21.997], [8.487, 2.686, 22.286], [10.183, 9.873, 18.661], [6.735, 3.803, 21.998], [3.24, 1.275, 21.806], [4.989, 9.372, 23.815], [1.597, 3.419, 17.869], [6.733, 6.525, 21.806], [1.622, 10.426, 20.145], [6.736, 9.053, 21.996], [1.435, 2.448, 19.919], [10.238, 6.524, 21.802], [8.487, 7.937, 22.286], [6.737, 5.271, 23.39], [1.401, 8.909, 18.677], [5.028, 10.47, 19.575], [6.779, 6.651, 19.629], [6.915, 1.529, 15.646], [2.433, 6.306, 16.753], [1.492, 4.124, 23.812], [3.24, 6.525, 21.804], [4.992, 1.315, 23.764], [0.088, 0.017, 15.624], [8.49, 6.563, 23.756], [5.743, 3.52, 16.434], [4.947, 8.932, 18.268], [10.24, 3.8, 21.997], [4.989, 7.935, 22.287], [1.49, 2.686, 22.284], [10.24, 5.272, 23.385], [8.504, 7.636, 20.203], [6.539, 1.409, 19.59], [4.892, 2.378, 20.25], [4.988, 2.684, 22.288], [6.737, 1.277, 21.804], [0.813, 7.269, 17.575], [8.916, 8.354, 13.626], [10.449, 7.469, 12.12], [7.899, 2.932, 14.213], [10.013, 10.209, 13.645], [0.974, 5.8, 12.948], [0.922, 4.077, 14.15], [6.562, 2.913, 18.244], [6.595, 9.547, 13.105], [10.18, 1.998, 17.626], [2.768, 5.172, 11.762], [7.59, 9.487, 15.537], [4.557, 6.488, 12.426], [10.111, 6.355, 19.512], [4.133, 2.554, 13.525], [2.945, 10.036, 17.974], [3.239, 4.495, 13.814], [3.305, 0.668, 16.147], [9.928, 2.466, 14.919], [2.574, 5.057, 18.508]]}, "structure_after_r2SCAN": {"cell_angstrom": [10.5, 10.5, 29.0], "elements": "O Si O Si O O O Si O O Si Si O O Si Si O Si O Si O O O O O O Si O O Si Si O Si O O O O O O O O O Si O Si Si Si Si O O O O O O O O Si Si O O O O Si Si O O Si O O O O Si O O Hf O Hf O O O O O O O Hf Hf O Hf O O O O O O O O O O O Hf O Hf O O O Hf Hf O Hf O Hf O O O O Hf O O O O O Hf Hf Hf O Hf O Hf O O O O O Hf Hf O Hf Hf Hf O Hf O Hf O O O Lu Gd Lu O Lu O O O Gd O O Lu Lu O O Lu O O", "tags": "10011010111001110001011000111001110010000001100101111000100010110011111012112111111111122212211122222221211122212221212122211111222121122221112211111111111111111111", "positions_angstrom": [[4.605, 3.48, 11.527], [8.084, 5.656, 6.608], [2.458, 1.23, 7.805], [0.313, 1.349, 15.856], [6.029, 8.059, 10.488], [4.621, 7.228, 5.514], [2.325, 2.886, 9.927], [8.967, 0.831, 7.193], [3.848, 8.749, 11.774], [7.344, 10.296, 10.596], [1.919, 1.754, 11.092], [7.81, 8.662, 6.81], [7.625, 8.585, 8.443], [6.595, 7.1, 14.309], [4.706, 7.499, 11.225], [6.652, 9.235, 9.58], [8.011, 5.58, 8.237], [2.859, 3.557, 5.776], [8.404, 7.239, 6.282], [7.49, 8.413, 14.089], [5.014, 1.647, 7.251], [1.421, 9.305, 12.747], [9.832, 9.225, 10.939], [6.356, 9.006, 6.178], [0.539, 3.223, 7.973], [4.599, 8.04, 7.977], [5.976, 2.804, 11.125], [9.441, 4.077, 9.946], [7.288, 3.71, 11.481], [5.016, 5.669, 5.928], [3.93, 6.607, 8.403], [6.086, 1.497, 12.192], [1.249, 7.401, 9.237], [1.837, 2.688, 12.409], [9.648, 1.973, 6.244], [4.716, 5.544, 7.506], [3.464, 0.205, 13.816], [10.43, 6.488, 8.961], [6.643, 5.344, 5.844], [5.637, 10.237, 8.767], [2.336, 6.854, 8.161], [2.965, 3.714, 7.387], [6.07, 1.26, 8.398], [9.457, 4.044, 12.797], [2.936, 9.898, 12.506], [10.417, 3.417, 6.454], [4.815, 8.59, 6.448], [7.169, 0.194, 12.157], [9.85, 0.458, 8.487], [8.752, 6.054, 10.991], [8.496, 0.853, 12.776], [3.044, 0.623, 11.363], [1.64, 6.996, 10.737], [3.967, 4.629, 5.181], [7.546, 1.38, 7.751], [0.984, 8.976, 9.053], [6.92, -0.03, 16.25], [3.644, 0.997, 6.663], [3.87, 9.921, 6.232], [9.304, 4.615, 6.224], [4.127, 6.46, 10.006], [1.226, 3.705, 5.472], [9.165, 5.616, 9.392], [8.769, 4.393, 11.421], [8.76, 9.914, 6.405], [3.258, 1.998, 5.416], [-0.001, 10.113, 9.77], [4.731, 5.044, 16.275], [6.009, 2.302, 9.612], [0.645, 0.926, 10.566], [1.799, 2.004, 15.794], [2.073, 2.758, 8.339], [6.554, 7.554, 17.743], [3.374, 8.806, 21.725], [4.942, 5.843, 14.393], [1.612, 7.331, 19.901], [1.622, 7.692, 22.01], [8.001, 3.803, 16.113], [3.312, 1.965, 17.807], [3.427, 6.963, 15.004], [4.547, 2.194, 15.493], [5.982, 3.92, 14.208], [7.365, 0.1, 17.802], [3.551, 7.31, 17.915], [3.412, 0.865, 19.438], [3.746, 6.032, 19.526], [5.094, 7.634, 19.921], [10.372, -0.222, 23.113], [8.621, 3.876, 23.539], [5.12, 3.876, 23.546], [10.538, 4.167, 18.46], [8.624, 1.07, 23.488], [1.624, 9.13, 23.537], [1.435, 4.53, 16.022], [5.354, 9.926, 16.334], [5.395, 5.124, 19.343], [10.371, 8.806, 21.724], [8.621, 9.128, 23.539], [5.121, 6.319, 23.489], [3.373, 5.026, 23.115], [10.369, 1.029, 21.528], [3.374, -0.225, 23.116], [1.619, 6.32, 23.482], [8.69, 1.977, 19.692], [1.618, 1.072, 23.486], [10.541, 0.813, 19.451], [8.691, 3.412, 17.953], [8.258, 5.125, 18.757], [6.872, -0.224, 23.115], [3.374, 3.556, 21.724], [8.62, 2.44, 22.013], [10.314, 9.694, 18.399], [6.868, 3.557, 21.726], [3.374, 1.029, 21.533], [5.122, 9.127, 23.542], [1.703, 3.243, 17.686], [6.866, 6.28, 21.533], [1.751, 10.209, 19.881], [6.869, 8.808, 21.723], [1.562, 2.228, 19.697], [10.372, 6.278, 21.529], [8.62, 7.691, 22.013], [6.87, 5.025, 23.117], [1.512, 8.715, 18.424], [5.169, 10.269, 19.292], [6.916, 6.479, 19.354], [7.024, 1.385, 15.472], [2.54, 6.112, 16.542], [1.625, 3.878, 23.539], [3.373, 6.279, 21.532], [5.125, 1.07, 23.491], [0.38, -0.196, 15.462], [8.623, 6.317, 23.483], [5.872, 3.405, 16.294], [5.038, 8.711, 18.026], [10.373, 3.554, 21.724], [5.122, 7.689, 22.014], [1.624, 2.44, 22.012], [10.373, 5.026, 23.112], [8.642, 7.423, 19.942], [6.669, 1.212, 19.364], [5.008, 2.151, 19.989], [5.121, 2.439, 22.016], [6.87, 1.031, 21.531], [0.931, 7.072, 17.347], [9.049, 8.265, 13.502], [10.571, 7.403, 12.154], [7.984, 2.794, 14.054], [10.097, 10.177, 13.529], [1.029, 5.692, 12.884], [0.992, 3.935, 14.042], [6.696, 2.734, 18.046], [6.681, 9.416, 13.01], [10.337, 1.82, 17.387], [2.836, 5.076, 11.683], [7.772, 9.368, 15.384], [4.683, 6.365, 12.359], [10.246, 6.152, 19.264], [4.186, 2.511, 13.488], [3.078, 9.814, 17.724], [3.302, 4.414, 13.75], [3.455, 0.546, 16.007], [10.069, 2.141, 14.643], [2.679, 4.861, 18.304]]}, "run_times": ["melt and quench of 2 cells with the learned potential PET-MAD, 64 runs (164 atoms): 4,223 to 5,994 s each on 4 vCPUs (AMD EPYC).", "r²SCAN relaxation in VASP, 128 runs (164 atoms): 2,207 to 19,687 s each on 16 vCPUs (AMD EPYC, Intel Xeon).", "HSE06 single point in VASP, 4 runs (164 atoms): 1,446 to 2,193 s each on 16 vCPUs (AMD EPYC)."]}